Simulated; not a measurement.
{"formula": "BaGa2Sn6", "space_group": "P4/mmm", "property": "plasma frequency and Fermi velocity", "method": {"name": "r²SCAN", "program": "The DFT code and BoltzTraP2 26.3.1", "known_error": "In our tests on 28 metals, its plasma frequencies missed the measured ones by 13% in the median and were mostly too high, most of all in the magnets Fe and FeSn, at 1.7 and 2.6 times the measured."}, "notes": ["BoltzTraP2 interpolated the bands from 1365 irreducible k-points. The sums over the Fermi surface are at 300 K, without spin–orbit coupling. The plasma frequency is Drude's, unscreened. All electrons are taken to have one mean free path λ, which isn't calculated. Correlations that make electrons heavier are left out.", "The remaining notes are on the crystal's structure and ground state.", "r²SCAN puts grey tin, the reference for Sn, about 0.1 eV per atom too far below white tin, the metal (against the real difference in Mehl et al., arXiv:2010.07168). So a metal's formation energy can be about 0.1 eV too high for each Sn atom, as our fit to measured intermetallics also finds, with a wide scatter. That changes its energy above the hull only where elemental Sn is a competing phase."], "structure": {"cell": {"a": 4.843, "c": 10.434}, "sites": [["Ba", "1a", 0, 0, 0], ["Ga", "2h", 0.5, 0.5, 0.1222], ["Sn", "1b", 0, 0, 0.5], ["Sn", "1d", 0.5, 0.5, 0.5], ["Sn", "4i", 0, 0.5, 0.2773]], "relaxed_in": "r²SCAN", "starting_structure": "a calculated one from the Alexandria database"}, "values": {"plasma_frequency_eV": 5.24, "rms_fermi_velocity_1e5_m_per_s": 8.07, "resistivity_times_mean_free_path_1e-16_ohm_m2": 15.5, "lowest_plasma_frequency_eV": 4.43, "highest_plasma_frequency_eV": 5.6, "resistivity_times_mean_free_path_along_best_axis_1e-16_ohm_m2": 14.3, "resistivity_times_mean_free_path_along_worst_axis_1e-16_ohm_m2": 19.0}, "ground_state": {"method": "r²SCAN", "program": "dft", "energy_above_hull_meV_per_atom": 164, "magnetic_order": "none"}, "notes_on_the_results": {"notes": ["The plasma frequency is 5.60 eV in the ab plane and 4.43 along c, with a root mean square of 5.24. On their own k-mesh, these sums have 0.44 states per eV and atom at the Fermi level.", "The resistivity times λ is 14.3 × 10⁻¹⁶ Ω m² in the ab plane and 19.0 along c, with a harmonic mean of 15.5."]}, "run_times": {"this_property": ["r²SCAN single point with band energies (9 atoms, 192 k-points, bands at 40 k-points): 16 s on 4 vCPUs (AMD EPYC).", "r²SCAN single point with band energies, 8 runs (9 atoms, 192 k-points): from 10 s (bands at 228 k-points) to 58 s (bands at 1,365 k-points) on 16 vCPUs, summing to 2.9 min.", "BoltzTraP2, band interpolation and Boltzmann transport, 5 runs (9 atoms, 6 bands): from 8 s (40 irreducible k-points) to 41 s (1,365 irreducible k-points) on 4 vCPUs (AMD EPYC), summing to 89 s.", "Together these used 53 vCPU-minutes."]}}